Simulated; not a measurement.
{"formula": "CaBiO3", "space_group": "P2_1/c", "property": "band gap", "method": {"name": "HSE06, without phonons or spin–orbit coupling, but for the values that name the coupling", "program": "dft", "known_error": "In our tests on 150 semiconductors to which it gave 1 to 4 eV, HSE06 missed the measured gap by 0.3 eV on average, and was up to about 1 eV too narrow in ionic ones."}, "notes": ["The change that spin–orbit coupling makes to the gap is from HSE06 made self-consistent with it.", "In our tests on 16 gaps under 4 eV, HSE06 with the coupling was 0.2 eV narrower than measured on average, and it can be 1 eV narrower in an ionic crystal.", "Coordinates of k are in the reciprocal axes of the conventional cell."], "values": {"band_gap_eV": 1.58, "gap_type": "indirect", "valence_top_at": "zone-boundary point k = (0.5, 0.5, 0)", "conduction_bottom_at": "zone-boundary point k = (0.5, 0, 0)", "least_direct_gap_eV": 2.26, "least_direct_gap_at": "zone-boundary point k = (0.5, 0, 0)", "band_gap_with_spin_orbit_eV": 1.45, "least_direct_gap_with_spin_orbit_eV": 2.13}, "structure": {"cell": {"a": 5.744, "b": 6.014, "c": 10.081, "beta": 124.41}, "sites": [["Ca", "4e", 0.228, 0.0566, 0.7445], ["Bi", "2a", 0, 0, 0], ["Bi", "2d", 0.5, 0, 0.5], ["O", "4e", 0.1395, 0.1807, 0.4393], ["O", "4e", 0.2458, 0.7087, 0.4213], ["O", "4e", 0.3971, 0.0692, 0.265]], "relaxed_in": "r²SCAN", "starting_structure": "a calculated one from the Open Quantum Materials Database"}, "ground_state": {"method": "r²SCAN", "program": "dft", "energy_above_hull_meV_per_atom": 20, "band_gap_eV": 1.03, "band_gap_with_spin_orbit_eV": 0.93, "magnetic_order": "none"}, "notes_on_the_results": {"notes": ["The remaining notes are on the crystal's structure and ground state.", "The crystal's relaxation began in space group P2_1 with 20 atoms in the primitive cell, and ended within 0.03 Å of the higher symmetry of space group P2_1/c.", "The crystal lies 20 meV per atom above another structure of this formula, one from OQMD in space group R3."]}, "run_times": {"this_property": ["HSE06 single point with band energies, 2 runs (20 atoms): 33 s (18 k-points, bands at 2 k-points) and 1.7 min (60 k-points, bands at 9 k-points) on 16 vCPUs (AMD EPYC).", "HSE06+SOC single point with band energies (20 atoms, 18 k-points, bands at 2 k-points): 2.3 min on 32 vCPUs (AMD EPYC).", "Together these used 1.8 vCPU-hours."]}}